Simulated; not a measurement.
{"formula": "Ta2V3Cr", "space_group": "R-3m", "property": "electric field gradients and quadrupole couplings", "method": {"name": "r²SCAN", "program": "dft", "known_error": "In our tests on 74 crystals, 83 quadrupole couplings of various elements lay typically 10% from the measured ones, and within 25% four times in five, though small ones can be far off."}, "notes": ["The gradients are for atoms at rest. Vzz is the tensor's principal value of largest size. A coupling is the size of eQVzz/h, for the isotope's tabulated quadrupole moment Q (Stone, IAEA, INDC(NDS)-0833, 2021).", "Spin–orbit coupling is left out, which can move the gradients at and beside Ta. In our tests it moved some heavy elements' by next to nothing, and Bi's in Bi₂Se₃ by over half."], "caution": "Some of these results are doubtful; see the notes after them.", "structure": {"cell": {"a": 5.021, "c": 12.039}, "sites": [["Ta", "6c", 0, 0, 0.3748], ["V", "9d", 0.5, 0, 0.5], ["Cr", "3a", 0, 0, 0]], "relaxed_in": "r²SCAN", "starting_structure": "a calculated one from the Alexandria database"}, "values": {"sites": {"Ta": {"Vzz_1e21_V_per_m2": -3.19, "asymmetry": 0.0, "isotope": "181Ta", "quadrupole_coupling_size_MHz": 245, "highest_NQR_line_MHz": 52.4}, "V": {"Vzz_1e21_V_per_m2": 2.61, "asymmetry": 0.25, "Vzz_axis": "at 37° to its shortest bond (to Cr)", "isotope": "51V", "quadrupole_coupling_size_MHz": 3.28, "highest_NQR_line_MHz": 0.699}, "Cr": {"Vzz_1e21_V_per_m2": 2.8, "asymmetry": 0.0, "isotope": "53Cr", "quadrupole_coupling_size_MHz": 10.2, "highest_NQR_line_MHz": 5.08}}}, "ground_state": {"method": "r²SCAN", "program": "dft", "energy_above_hull_meV_per_atom": 0, "magnetic_order": "none"}, "notes_on_the_results": {"notes": ["By Löwdin's projections, V's d orbitals hold 4.00 electrons, and dxy + dx²−y² − (dxz + dyz)/2 − dz² is −0.16, with z along the axis of Vzz. These counts move charge from anions to cations, so they compare only between sites with like neighbours, and to about 0.03 electron. A positive imbalance makes Vzz more positive, but uneven p orbitals, which aren't counted, often outweigh it.", "At Ta and Cr, a coarser mesh of k-points may change the gradient by up to a quarter, or by 0.04 × 10²¹ V/m² where it is small."]}, "run_times": {"this_property": ["r²SCAN single point with electric field gradients (6 atoms, 17×17×17 k-mesh): 14 s on 16 vCPUs (AMD EPYC).", "r²SCAN single point with electric field gradients (6 atoms, 13×13×13 k-mesh): 18 s on 4 vCPUs (AMD EPYC).", "r²SCAN single point (6 atoms, 1,024 k-points): 13 s on 4 vCPUs (AMD EPYC).", "Together these used 5.8 vCPU-minutes."]}}